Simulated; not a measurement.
{"series": "A free film of monoclinic (P2₁/c) HfO2 with (-111) faces, at its crystal's own lattice, bare", "what_changes": "the thickness", "about": "These values are gathered from the members' own records, and the series may have further members that aren't given here. A pair of members is compared in the methods that have both. The methods disagree on it if two put it in opposite orders, each by more than any stated margin, and it's otherwise too close to tell if one is within that margin. Signs are counted likewise. A percentage is null where the mean size is within the margin. Agreement between methods doesn't show that they're right.", "quantities": [{"quantity": "the mean surface energy of its two faces, in J/m²", "methods_and_checks": ["Single points, in VASP unless another code is named, on r²SCAN+rVV10 structures that the learned potential PET-MAD searched, at 0 K with static nuclei. One-shot HSE06 is HSE06's energy and levels on r²SCAN+rVV10's orbitals, without self-consistency. r²SCAN+rVV10's bare surface energies, as means over Wulff shapes, against 17 measured on oxides, nearly all by calorimetry on powders: 28% off on average (our mark is 25%), and 7 are too large in size; the changes between them are 79% off (mark 50%), and 37 of 49 go the right way. This missed our marks. The measurements disagree too: monoclinic ZrO2 has 3.45 J/m² by its heat of solution (Radha et al., 2009), and 1.93 by that of adsorbing water (Drazin and Castro, 2015). r²SCAN+rVV10's shifts of the outer atoms, against 18 from diffraction on TiO2, Al2O3, MgO and ZnO: 64% off on average (our mark is 40%), and 12 are too large in size; 16 of 18 have the right sign. This missed our marks. A search with twice the effort, from another seed, found a lower form, by over 0.02 J/m², in 0 of 40 bare films that keep their phase. The largest gain was 0.00 J/m², or 0% of their mean surface energy. The records give the forms so found, but a film with no such start may have missed as much."], "members": [{"member": "2 layers", "r²SCAN+rVV10": 1.458, "r²SCAN": 1.229, "PBEsol": 1.148, "LDA": 1.365, "one-shot HSE06": 1.098, "HSE06": 1.094, "PBEsol in Quantum ESPRESSO": 1.16}, {"member": "3 layers", "r²SCAN+rVV10": 1.502, "r²SCAN": 1.265, "PBEsol": 1.181, "LDA": 1.398, "one-shot HSE06": 1.133, "HSE06": 1.129}, {"member": "4 layers", "r²SCAN+rVV10": 1.502, "r²SCAN": 1.261, "PBEsol": 1.177, "LDA": 1.396, "one-shot HSE06": 1.129, "HSE06": 1.125}, {"member": "5 layers", "r²SCAN+rVV10": 1.505, "r²SCAN": 1.263, "PBEsol": 1.178, "LDA": 1.396, "one-shot HSE06": 1.13}, {"member": "6 layers", "r²SCAN+rVV10": 1.504, "r²SCAN": 1.262, "PBEsol": 1.178, "LDA": 1.395, "one-shot HSE06": 1.13}, {"member": "8 layers", "r²SCAN+rVV10": 1.504, "r²SCAN": 1.261, "PBEsol": 1.177, "LDA": 1.394, "one-shot HSE06": 1.129}, {"member": "10 layers", "r²SCAN+rVV10": 1.503, "r²SCAN": 1.257, "PBEsol": 1.174, "LDA": 1.395, "one-shot HSE06": 1.123}], "agreement": {"margin": 0.02, "all methods": {"on_each_member's_sign": {"agree": 7, "disagree": 0}, "on_each_pair's_order": {"agree": 6, "disagree": 0, "too_close_to_tell": 15}}, "r²SCAN against r²SCAN+rVV10": {"on_each_member's_sign": {"agree": 7, "disagree": 0}, "on_each_pair's_order": {"agree": 6, "disagree": 0, "too_close_to_tell": 15}, "mean_difference": -0.24, "mean_absolute_difference_as_percent_of_the_mean_size": 16.0, "mean_absolute_difference_in_changes_between_members_as_percent_of_their_mean_size": null}, "PBEsol against r²SCAN+rVV10": {"on_each_member's_sign": {"agree": 7, "disagree": 0}, "on_each_pair's_order": {"agree": 6, "disagree": 0, "too_close_to_tell": 15}, "mean_difference": -0.324, "mean_absolute_difference_as_percent_of_the_mean_size": 21.6, "mean_absolute_difference_in_changes_between_members_as_percent_of_their_mean_size": null}, "LDA against r²SCAN+rVV10": {"on_each_member's_sign": {"agree": 7, "disagree": 0}, "on_each_pair's_order": {"agree": 6, "disagree": 0, "too_close_to_tell": 15}, "mean_difference": -0.106, "mean_absolute_difference_as_percent_of_the_mean_size": 7.1, "mean_absolute_difference_in_changes_between_members_as_percent_of_their_mean_size": null}, "one-shot HSE06 against r²SCAN+rVV10": {"on_each_member's_sign": {"agree": 7, "disagree": 0}, "on_each_pair's_order": {"agree": 6, "disagree": 0, "too_close_to_tell": 15}, "mean_difference": -0.372, "mean_absolute_difference_as_percent_of_the_mean_size": 24.9, "mean_absolute_difference_in_changes_between_members_as_percent_of_their_mean_size": null}, "HSE06 against r²SCAN+rVV10": {"on_each_member's_sign": {"agree": 3, "disagree": 0}, "on_each_pair's_order": {"agree": 2, "disagree": 0, "too_close_to_tell": 1}, "mean_difference": -0.371, "mean_absolute_difference_as_percent_of_the_mean_size": 25.0, "mean_absolute_difference_in_changes_between_members_as_percent_of_their_mean_size": 29.5}}}, {"quantity": "the film's energy over the compound's usual crystal, in meV per cation", "methods_and_checks": ["Single points, in VASP unless another code is named, on r²SCAN+rVV10 structures that the learned potential PET-MAD searched, at 0 K with static nuclei. One-shot HSE06 is HSE06's energy and levels on r²SCAN+rVV10's orbitals, without self-consistency. r²SCAN+rVV10's bare surface energies, as means over Wulff shapes, against 17 measured on oxides, nearly all by calorimetry on powders: 28% off on average (our mark is 25%), and 7 are too large in size; the changes between them are 79% off (mark 50%), and 37 of 49 go the right way. This missed our marks. The measurements disagree too: monoclinic ZrO2 has 3.45 J/m² by its heat of solution (Radha et al., 2009), and 1.93 by that of adsorbing water (Drazin and Castro, 2015). r²SCAN+rVV10's shifts of the outer atoms, against 18 from diffraction on TiO2, Al2O3, MgO and ZnO: 64% off on average (our mark is 40%), and 12 are too large in size; 16 of 18 have the right sign. This missed our marks. A search with twice the effort, from another seed, found a lower form, by over 0.02 J/m², in 0 of 40 bare films that keep their phase. The largest gain was 0.00 J/m², or 0% of their mean surface energy. The records give the forms so found, but a film with no such start may have missed as much."], "members": [{"member": "2 layers", "r²SCAN+rVV10": 990.7, "r²SCAN": 835.6, "PBEsol": 780.1, "LDA": 927.7, "one-shot HSE06": 746.4, "HSE06": 743.8}, {"member": "3 layers", "r²SCAN+rVV10": 680.7, "r²SCAN": 573.1, "PBEsol": 534.9, "LDA": 633.6, "one-shot HSE06": 513.2, "HSE06": 511.5}, {"member": "4 layers", "r²SCAN+rVV10": 510.5, "r²SCAN": 428.5, "PBEsol": 400.1, "LDA": 474.3, "one-shot HSE06": 383.6, "HSE06": 382.2}, {"member": "5 layers", "r²SCAN+rVV10": 409.1, "r²SCAN": 343.3, "PBEsol": 320.4, "LDA": 379.7, "one-shot HSE06": 307.3}, {"member": "6 layers", "r²SCAN+rVV10": 340.8, "r²SCAN": 286.0, "PBEsol": 266.8, "LDA": 316.0, "one-shot HSE06": 256.0}, {"member": "8 layers", "r²SCAN+rVV10": 255.6, "r²SCAN": 214.2, "PBEsol": 199.9, "LDA": 236.9, "one-shot HSE06": 191.8}, {"member": "10 layers", "r²SCAN+rVV10": 204.3, "r²SCAN": 170.9, "PBEsol": 159.7, "LDA": 189.7, "one-shot HSE06": 152.7}], "agreement": {"margin": 3.0, "all methods": {"on_each_member's_sign": {"agree": 7, "disagree": 0}, "on_each_pair's_order": {"agree": 21, "disagree": 0}}, "r²SCAN against r²SCAN+rVV10": {"on_each_member's_sign": {"agree": 7, "disagree": 0}, "on_each_pair's_order": {"agree": 21, "disagree": 0}, "mean_difference": -77.2, "mean_absolute_difference_as_percent_of_the_mean_size": 15.9, "mean_absolute_difference_in_changes_between_members_as_percent_of_their_mean_size": 15.5}, "PBEsol against r²SCAN+rVV10": {"on_each_member's_sign": {"agree": 7, "disagree": 0}, "on_each_pair's_order": {"agree": 21, "disagree": 0}, "mean_difference": -104.0, "mean_absolute_difference_as_percent_of_the_mean_size": 21.5, "mean_absolute_difference_in_changes_between_members_as_percent_of_their_mean_size": 21.1}, "LDA against r²SCAN+rVV10": {"on_each_member's_sign": {"agree": 7, "disagree": 0}, "on_each_pair's_order": {"agree": 21, "disagree": 0}, "mean_difference": -33.4, "mean_absolute_difference_as_percent_of_the_mean_size": 6.9, "mean_absolute_difference_in_changes_between_members_as_percent_of_their_mean_size": 6.3}, "one-shot HSE06 against r²SCAN+rVV10": {"on_each_member's_sign": {"agree": 7, "disagree": 0}, "on_each_pair's_order": {"agree": 21, "disagree": 0}, "mean_difference": -120.0, "mean_absolute_difference_as_percent_of_the_mean_size": 24.8, "mean_absolute_difference_in_changes_between_members_as_percent_of_their_mean_size": 24.5}, "HSE06 against r²SCAN+rVV10": {"on_each_member's_sign": {"agree": 3, "disagree": 0}, "on_each_pair's_order": {"agree": 3, "disagree": 0}, "mean_difference": -181.0, "mean_absolute_difference_as_percent_of_the_mean_size": 25.0, "mean_absolute_difference_in_changes_between_members_as_percent_of_their_mean_size": 24.7}}}, {"quantity": "the film's gap, in eV", "methods_and_checks": ["Single points, in VASP unless another code is named, on r²SCAN+rVV10 structures that the learned potential PET-MAD searched, at 0 K with static nuclei. One-shot HSE06 is HSE06's energy and levels on r²SCAN+rVV10's orbitals, without self-consistency. The crystals' ionisation energies in HSE06, one-shot or self-consistent, against 9 from photoemission on oxides and GaN: 7% off on average (our mark is 10%), and 3 are too large in size; the changes between them are 71% off (mark 50%), and 24 of 27 go the right way. This missed our marks. A search with twice the effort, from another seed, found a lower form, by over 0.02 J/m², in 0 of 40 bare films that keep their phase. The largest gain was 0.00 J/m², or 0% of their mean surface energy. The records give the forms so found, but a film with no such start may have missed as much. One-shot gaps are wider than self-consistent ones by 10% in TiO2, 32% in CeO2, and within 5% of them in our other compounds that had both."], "members": [{"member": "2 layers", "r²SCAN+rVV10": 4.41, "one-shot HSE06": 5.52, "HSE06": 5.4}, {"member": "3 layers", "r²SCAN+rVV10": 4.44, "one-shot HSE06": 5.66, "HSE06": 5.55}, {"member": "4 layers", "r²SCAN+rVV10": 4.28, "one-shot HSE06": 5.5, "HSE06": 5.38}, {"member": "5 layers", "r²SCAN+rVV10": 4.22, "one-shot HSE06": 5.44}, {"member": "6 layers", "r²SCAN+rVV10": 4.19, "one-shot HSE06": 5.41}, {"member": "8 layers", "r²SCAN+rVV10": 4.15, "one-shot HSE06": 5.36}, {"member": "10 layers", "r²SCAN+rVV10": 4.13, "one-shot HSE06": 5.35}], "agreement": {"margin": 0.05, "all methods": {"on_each_member's_sign": {"agree": 7, "disagree": 0}, "on_each_pair's_order": {"agree": 16, "disagree": 0, "too_close_to_tell": 5}}, "one-shot HSE06 against r²SCAN+rVV10": {"on_each_member's_sign": {"agree": 7, "disagree": 0}, "on_each_pair's_order": {"agree": 16, "disagree": 0, "too_close_to_tell": 5}, "mean_difference": 1.2, "mean_absolute_difference_as_percent_of_the_mean_size": 28.2, "mean_absolute_difference_in_changes_between_members_as_percent_of_their_mean_size": 22.7}, "HSE06 against r²SCAN+rVV10": {"on_each_member's_sign": {"agree": 3, "disagree": 0}, "on_each_pair's_order": {"agree": 1, "disagree": 0, "too_close_to_tell": 2}, "mean_difference": 1.07, "mean_absolute_difference_as_percent_of_the_mean_size": 24.4, "mean_absolute_difference_in_changes_between_members_as_percent_of_their_mean_size": 75.0}}}, {"quantity": "the crystal's ionisation energy through the film's faces, as their mean, in eV", "methods_and_checks": ["Single points, in VASP unless another code is named, on r²SCAN+rVV10 structures that the learned potential PET-MAD searched, at 0 K with static nuclei. One-shot HSE06 is HSE06's energy and levels on r²SCAN+rVV10's orbitals, without self-consistency. The crystals' ionisation energies in HSE06, one-shot or self-consistent, against 9 from photoemission on oxides and GaN: 7% off on average (our mark is 10%), and 3 are too large in size; the changes between them are 71% off (mark 50%), and 24 of 27 go the right way. This missed our marks. A search with twice the effort, from another seed, found a lower form, by over 0.02 J/m², in 0 of 40 bare films that keep their phase. The largest gain was 0.00 J/m², or 0% of their mean surface energy. The records give the forms so found, but a film with no such start may have missed as much. One-shot gaps are wider than self-consistent ones by 10% in TiO2, 32% in CeO2, and within 5% of them in our other compounds that had both."], "members": [{"member": "2 layers", "r²SCAN+rVV10": 7.09, "one-shot HSE06": 7.83, "HSE06": 7.79}, {"member": "3 layers", "r²SCAN+rVV10": 7.27, "one-shot HSE06": 8.0, "HSE06": 7.97}, {"member": "4 layers", "r²SCAN+rVV10": 7.27, "one-shot HSE06": 8.01, "HSE06": 7.97}, {"member": "5 layers", "r²SCAN+rVV10": 7.28, "one-shot HSE06": 8.02}, {"member": "6 layers", "r²SCAN+rVV10": 7.29, "one-shot HSE06": 8.02}, {"member": "8 layers", "r²SCAN+rVV10": 7.29, "one-shot HSE06": 8.03}, {"member": "10 layers", "r²SCAN+rVV10": 7.3, "one-shot HSE06": 8.03}], "agreement": {"margin": 0.05, "all methods": {"on_each_member's_sign": {"agree": 7, "disagree": 0}, "on_each_pair's_order": {"agree": 6, "disagree": 0, "too_close_to_tell": 15}}, "one-shot HSE06 against r²SCAN+rVV10": {"on_each_member's_sign": {"agree": 7, "disagree": 0}, "on_each_pair's_order": {"agree": 6, "disagree": 0, "too_close_to_tell": 15}, "mean_difference": 0.736, "mean_absolute_difference_as_percent_of_the_mean_size": 10.1, "mean_absolute_difference_in_changes_between_members_as_percent_of_their_mean_size": 8.7}, "HSE06 against r²SCAN+rVV10": {"on_each_member's_sign": {"agree": 3, "disagree": 0}, "on_each_pair's_order": {"agree": 2, "disagree": 0, "too_close_to_tell": 1}, "mean_difference": 0.7, "mean_absolute_difference_as_percent_of_the_mean_size": 9.7, "mean_absolute_difference_in_changes_between_members_as_percent_of_their_mean_size": 0.0}}}, {"quantity": "the mean surface stress, in N/m", "methods_and_checks": ["Single points, in VASP unless another code is named, on r²SCAN+rVV10 structures that the learned potential PET-MAD searched, at 0 K with static nuclei. One-shot HSE06 is HSE06's energy and levels on r²SCAN+rVV10's orbitals, without self-consistency. It hasn't been checked against measurements. A search with twice the effort, from another seed, found a lower form, by over 0.02 J/m², in 0 of 40 bare films that keep their phase. The largest gain was 0.00 J/m², or 0% of their mean surface energy. The records give the forms so found, but a film with no such start may have missed as much."], "members": [{"member": "2 layers", "r²SCAN+rVV10": 3.23}, {"member": "3 layers", "r²SCAN+rVV10": 3.17}, {"member": "4 layers", "r²SCAN+rVV10": 3.17}, {"member": "5 layers", "r²SCAN+rVV10": 3.19}, {"member": "6 layers", "r²SCAN+rVV10": 3.15}, {"member": "8 layers", "r²SCAN+rVV10": 3.16}, {"member": "10 layers", "r²SCAN+rVV10": 3.23}]}]}